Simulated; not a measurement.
{"formula": "CsVOCl4", "space_group": "C2", "property": "refractive index and optical absorption", "method": {"name": "r²SCAN+rVV10 by independent particles, moved to HSE06's gap, without excitons, local fields, phonons or spin–orbit coupling", "program": "dft", "known_error": "In our tests on 54 crystals with direct gaps over 1.2 eV, it missed the refractive index measured below the gap by 3% on average, while Abbe numbers were about a quarter too high, and absorption near the edge was often only half the measured."}, "notes": ["The onsets share the error of HSE06's gap. In our tests on 25 oxides of early transition metals to which it gave 2 to 4 eV, HSE06 missed the measured gap, mostly an edge of absorption, by 0.4 eV on average, and was usually too wide.", "Coordinates of k are in the reciprocal axes of the conventional cell.", "The remaining notes are on the crystal's structure and ground state.", "The gap of a halide in r²SCAN+rVV10 is typically 25 to 35% too narrow, by our tests."], "structure": {"cell": {"a": 10.985, "b": 5.092, "c": 6.947, "beta": 109.75}, "sites": [["Cs", "2a", 0, 0, 0], ["V", "2b", 0, 0.406, 0.5], ["O", "2b", 0, 0.0984, 0.5], ["Cl", "4c", 0.1478, 0.5106, 0.3545], ["Cl", "4c", 0.154, 0.5054, 0.8073]], "relaxed_in": "r²SCAN+rVV10", "starting_structure": "a calculated one from the Alexandria database"}, "values": {"refractive_index_at_long_wavelengths": 1.92, "electronic_permittivity": 3.69, "refractive_index_at_589_nm": 2.04, "refractive_index_at_589_nm_by_polarisation": {"along b": 1.86, "at 41° from c": 2.07, "at 21° from a": 2.17}, "birefringence_at_long_wavelengths": 0.186, "birefringence_at_589_nm": 0.314, "abbe_number": null, "onset_of_direct_absorption_at_1_per_μm_eV": 2.63, "onset_above_band_gap_eV": 0.1, "onset_of_direct_absorption_at_10_per_μm_eV": 3.09, "direct_absorption_at_589_nm_per_μm": 0, "efficiency_of_an_ideal_solar_cell_0.5_μm_thick_by_direct_absorption_percent": 9.1}, "ground_state": {"method": "r²SCAN+rVV10", "program": "dft", "energy_above_hull_meV_per_atom": 0, "magnetic_order": "none"}, "notes_on_the_results": {"notes": ["Every transition is moved up by 1.09 eV, which makes the least direct gap 2.54 eV, as in HSE06. That is also its band gap.", "The transition across r²SCAN+rVV10's least direct gap, at the zone-boundary point k = (1, 0, 0), is forbidden or nearly so: its Kane energy 2|p|²/m is under 0.01 eV. No transition at that point up to 3.0 eV higher has a mean Kane energy of 1 eV.", "Some polarisation reaches 1 per μm at 2.56 eV, and at 3.19 eV all of them do, a spread of 0.63 eV. The first polarisation lies at 10° from a and the last along b, 90° apart.", "Up to 10 eV, the mean ε₂, smoothed by 0.1 eV, has 5 peaks, of which the lowest in energy and the most prominent are 4.5 at 3.2 eV, 3.1 at 5.1 eV, 5.0 at 7.0 eV and 3.7 at 7.7 eV.", "The mean index rises by 0.1668 from 656 to 486 nm, for an Abbe number of 6.2, which doesn't count, since the crystal absorbs at or near those wavelengths.", "Sunlight (AM1.5G) offers 5.8 mA/cm² above the band gap of 2.54 eV, of which a film 500 nm thick on a mirror, with no reflection at its front, absorbs 4.4. With only the radiative loss of a perfect absorber with that gap, a film's efficiency would be 9.1%."]}, "run_times": {"this_property": ["HSE06 single point with band energies (7 atoms, 100 k-points, bands at 4 k-points): 17 s on 16 vCPUs (AMD EPYC).", "r²SCAN+rVV10 single point with independent-particle optics (7 atoms, 108 k-points, 67 bands, k·p interpolation between the k-points): 48 s on 4 vCPUs (AMD EPYC).", "r²SCAN+rVV10 single point with independent-particle optics (7 atoms, 108 k-points, 1 k-point for the optics, 17 empty bands): 42 s on 4 vCPUs (AMD EPYC).", "Together these used 11 vCPU-minutes."]}}